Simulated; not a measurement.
{"formula": "KCu(CO3)2", "space_group": "R-3", "property": "effective masses", "method": {"name": "r²SCAN without spin–orbit coupling or phonons, as the bare bands' conductivity masses, averaged over each edge's carriers at 300 K", "program": "The DFT code and BoltzTraP2 26.3.1"}, "notes": ["A carrier's mass is the harmonic mean over directions.", "The distance to the next band is the least at one k-point, among the states within 0.1 eV of the edge.", "A density-of-states mass is that of one band with both spins which would hold as many carriers.", "The moments are held in their order, which a real crystal may have lost at 300 K. Another order, even of nearly the same energy, can halve or double a heavy mass.", "Values are capped at 50 mₑ. A heavier mass is only rough, and the interpolation's noise can make it far too light.", "Coordinates of k are in the reciprocal axes of the conventional cell.", "The remaining notes are on the crystal's structure and ground state.", "r²SCAN can choose the wrong magnetic order, or give one to a crystal that really has none."], "caution": "Some of these results are doubtful; see the notes after them.", "values": {"electron_mass_mₑ": 15, "electron_masses_by_direction_mₑ": {"in the ab plane": 11, "along c": "over 50"}, "electron_density_of_states_mass_mₑ": 20, "effective_density_of_conduction_states_at_300_K_per_cm3": 2.3e+21, "conduction_bottom_at": "near k = (0.4, −0.2, 1.2)", "distance_to_the_next_conduction_band_of_its_spin_eV": 0.0, "distance_to_the_conduction_bottom_of_the_other_spin_eV": 4.56, "hole_mass_mₑ": 3.9, "hole_masses_by_direction_mₑ": {"in the ab plane": 2.7, "along c": 45}, "hole_density_of_states_mass_mₑ": 8.6, "effective_density_of_valence_states_at_300_K_per_cm3": 6.4e+20, "valence_top_at": "zone-boundary point k = (0.5, 0, 0.5)", "distance_to_the_next_valence_band_of_its_spin_eV": 0.1, "distance_to_the_valence_top_of_the_other_spin_eV": 0.02}, "structure": {"cell": {"a": 4.733, "c": 18.477}, "sites": [["K", "3a", 0, 0, 0], ["Cu", "3b", 0, 0, 0.5], ["C", "6c", 0, 0, 0.2262], ["O", "18f", 0.0373, 0.2877, 0.2286]], "relaxed_in": "r²SCAN", "starting_structure": "a calculated one from the Alexandria database"}, "ground_state": {"method": "r²SCAN", "program": "dft", "energy_above_hull_meV_per_atom": 13, "magnetic_order": "ferromagnetic", "kind_of_order_is_decided_in_this_method": false}, "notes_on_the_results": {"notes": ["Electrons, whose edge lies at a point near k = (0.4, −0.2, 1.2): 10.8 mₑ in the ab plane and 69 along c, with a harmonic mean of 15.0. Their density-of-states mass, that of one band with both spins which would hold as many carriers as all their valleys do, is 20.2 mₑ. At the edge's own wavevector, the next band of its spin lies 0.11 eV higher. Among the states within 0.1 eV of the edge, that vertical distance falls to zero. The other spin's edge lies about 4.56 eV higher.", "HSE06 puts the conduction bottom near k = (0.44, −0.22, 1.33), so the electrons' masses may differ from these.", "HSE06 puts the valence top at zone-boundary point k = (0, 0.5, 1), so the holes' masses may differ from these.", "The gap of these bands, 1.09 eV, is well under HSE06's, 2.06, but HSE06 can overstate the gaps of such compounds, so either may be the nearer.", "A check of the slopes at some points suggests that the interpolation makes the electrons about 11% too heavy.", "The remaining notes are on the crystal's structure and ground state.", "The magnetic order is undecided, since the lowest states are too close to rank with confidence.", "Without a U, the gap in r²SCAN of a compound with moments on an open d shell can be several times too narrow."], "on_the_method": {"known_error": "We have no test on magnets or on bands as narrow as its electrons' and holes', whose masses depend strongly on the functional, and whose real carriers often hop as small polarons."}}, "run_times": {"this_property": ["r²SCAN single point with band energies, 5 runs (10 atoms, 338 k-points, spin-polarised): from 7 s (bands at 27 k-points) to 24 s (bands at 320 k-points) on 16 vCPUs, summing to 75 s.", "r²SCAN single point with band energies (10 atoms, 338 k-points, bands at 1 k-point, spin-polarised): 28 s on 4 vCPUs (Intel Xeon).", "BoltzTraP2, band interpolation and Boltzmann transport (10 atoms, 6 bands, 377 irreducible k-points): 10 s on 4 vCPUs (AMD EPYC).", "Together these used 23 vCPU-minutes."]}}